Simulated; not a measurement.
{"formula": "SiAs2", "space_group": "Pbam", "property": "self-trapping of a carrier as a small polaron", "of": {"carrier": "hole"}, "method": {"name": "r²SCAN+rVV10 supercell at one k-point, searched from several distortions in PBEsol, with the carrier's self-interaction avoided by taking its energy from an orbital of the distorted, neutral cell and its forces from a run with a twentieth of it", "program": "VASP 6.6.1, with our DFT code for the permittivities", "known_error": "In 34 cases in oxides and halides, of which only three were free holes, it agreed with measurement on whether a carrier traps itself."}, "notes": ["A starting distortion around a single atom was calculated for As, and for no other element. A lower state may have been missed, since the starting structures covered three of the four sites of As.", "Only a few of the crystal's bonds and sites were distorted, so a trap elsewhere isn't ruled out.", "The remaining notes are on the crystal's structure and ground state.", "The gap in r²SCAN+rVV10 is typically 20 to 30% too narrow, by our tests."], "values": {"trapping_energy_eV": 0.0}, "structure": {"cell": {"a": 10.171, "b": 15.047, "c": 3.65}, "sites": [["Si", "4g", 0.0918, 0.1462, 0], ["Si", "4h", 0.1897, 0.7641, 0.5], ["As", "4g", 0.1671, 0.2942, 0], ["As", "4g", 0.2277, 0.5449, 0], ["As", "4h", 0.0472, 0.8896, 0.5], ["As", "4h", 0.0983, 0.6141, 0.5]], "relaxed_in": "r²SCAN+rVV10", "starting_structure": "a calculated one from the Materials Project"}, "ground_state": {"method": "r²SCAN+rVV10", "program": "our DFT code", "energy_above_hull_meV_per_atom": 0, "magnetic_order": "none"}, "notes_on_the_results": {"notes": ["The supercell has 72 atoms, and its images lie 10.2 Å apart. In that cell, at one mean-value k-point, away from Γ, VASP relaxed five starting distortions with PBEsol, in which none bound the hole, and then the likeliest of them with r²SCAN+rVV10. In r²SCAN+rVV10, at that k-point, the undistorted cell's highest filled orbital is 88% on As and 12% on Si, counting only what lies within spheres about the atoms.", "No self-trapped hole was found. From the likeliest starting structure it spread too far to count as localised in both functionals, even when the forces that it exerts on the atoms were artificially increased. So the trapping energy is given as 0. A large polaron, wider than the cell, isn't ruled out."]}, "run_times": {"this_property": ["Our DFT code, r²SCAN single point (24 atoms, 20 k-points): 8 s on 16 vCPUs (AMD EPYC).", "Our DFT code, r²SCAN single point (24 atoms, 72 k-points): 31 s on 4 vCPUs (Intel Xeon 6975P-C).", "Our DFT code, r²SCAN single point with band energies, 3 runs (24 atoms, 20 k-points): from 23 s (bands at 15 k-points) to 31 s (bands at 7 k-points) on 4 vCPUs, summing to 84 s.", "Our DFT code, r²SCAN DFPT Γ-point phonons, permittivity and Born charges with their ground state (24 atoms, 40 k-points, further k-points of its own for the field's response): 4.3 min on 16 vCPUs (AMD EPYC)."]}}